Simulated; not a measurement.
{"formula": "ReO3Cl", "space_group": "P2_1/c", "property": "relaxed structure and formation energy", "method": {"name": "r²SCAN+rVV10", "program": "our DFT code", "known_error": "On crystals of molecules or chains in our tests, it missed measured formation enthalpies by 0.07 eV per atom and volumes by 3% on average. Its competing phases and elements may have used any of our builds. Put on one zero, their energies agreed within 0.13 meV per atom in nine of ten, but about one magnetic run in fifty ended in another state."}, "notes": ["The values with spin–orbit coupling rest on a further run, with no atom moved. All the others leave it out. In our tests on six compounds, our DFT code and VASP differed by 0.01 eV per atom on average in the coupling's effect on the formation energy.", "The hull is built from a list of measured and predicted phases of these elements, in the same method. Most of those were relaxed by a learned potential and then loosely by DFT, which in a few left the potential's cell as it was.", "In our tests the cohesive energies of 22 transition metals missed by 0.4 eV per atom on average, and a compound carries its elements' errors in proportion.", "The cohesive energy is relative to free atoms, and not to free molecules.", "A label such as O1 counts that element's sites, in the structure's order.", "The formation energy is relative to hcp Re, O₂ molecules and Cl₂ molecules.", "Our list of phases has no other structure of this formula, so none was compared.", "In a crystal of molecules, the gap in r²SCAN+rVV10 was typically 35 to 45% narrower than by G₀W₀ in our tests."], "structure": {"cell": {"a": 5.529, "b": 8.774, "c": 8.801, "beta": 123.32}, "sites": [["Re", "4e", 0.074, 0.2255, 0.269], ["O", "4e", 0.0748, 0.1688, 0.4541], ["O", "4e", 0.1982, 0.0925, 0.8095], ["O", "4e", 0.2755, 0.7293, 0.4104], ["Cl", "4e", 0.3509, 0.0677, 0.2306]], "relaxed_in": "r²SCAN+rVV10", "before_relaxation": {"source": "a calculated one from the Materials Project", "space_group": "P2_1/c", "cell": {"a": 5.59, "b": 9.048, "c": 9.017, "beta": 122.97}, "sites": [["Re", "4e", 0.0756, 0.2272, 0.2714], ["O", "4e", 0.0734, 0.1716, 0.4524], ["O", "4e", 0.2, 0.095, 0.8101], ["O", "4e", 0.2707, 0.7301, 0.4049], ["Cl", "4e", 0.3487, 0.0744, 0.2328]]}}, "values": {"formation_energy_eV_per_atom": -1.463, "energy_above_hull_meV_per_atom": 0, "cohesive_energy_eV_per_atom": 5.03, "band_gap_eV": 4.0, "gap_is_direct": false, "least_direct_gap_eV": 4.09, "density_g_per_cm3": 5.02, "volume_Å3_per_atom": 17.84, "magnetic_order": "none", "formation_energy_with_spin_orbit_eV_per_atom": -1.447, "band_gap_with_spin_orbit_eV": 3.94, "least_direct_gap_with_spin_orbit_eV": 4.0, "dimensions_of_bonding": 0, "is_polar": false, "nearest_neighbours_Å": {"Re–O": 1.7, "Re–Cl": 2.22}, "neighbours": {"Re": "3 O at 1.70 Å and 1 Cl at 2.22 Å [ReO₃Cl tetrahedron, angles 107 to 113°]", "O1": "1 Re at 1.70 Å", "O2": "1 Re at 1.70 Å", "O3": "1 Re at 1.70 Å", "Cl": "1 Re at 2.22 Å"}, "lowest_mixture_of_other_formulas": [{"formula": "ReO3", "space_group": "Im-3", "share_of_atoms": 0.8, "formation_energy_eV_per_atom": -1.776, "structure_is_from": "the Materials Project"}, {"formula": "Cl2", "space_group": "Cmce", "share_of_atoms": 0.2, "formation_energy_eV_per_atom": -0.207, "structure_is_from": "the Materials Project"}], "energy_above_that_mixture_meV_per_atom": -1}, "notes_on_the_results": {"notes": ["DFT reaches this structure both by itself and after a learned potential has taken the relaxation's first steps. No distortion of lower symmetry was looked for, except any that an order of spins or orbitals brings, so the crystal may be unstable against one.", "The strongest bonds, judged by their lengths, form separate ReO₃Cl groups, and the shortest contact between those is O–O at 2.85 Å.", "No moments survive from a start with parallel spins.", "The band gap is indirect, from the zone-boundary point k = (0.5, 0, 0) to a point near k = (0.06, 0, −0.31). The least direct gap lies at a point near k = (0.09, 0.04, −0.44). Here k is in the reciprocal axes of the conventional cell."]}, "run_times": {"relaxation_and_ground_state": ["Our DFT code, r²SCAN+rVV10 single point, 2 runs (20 atoms, 24 k-points, spin-polarised): 7 s each on 16 vCPUs (AMD EPYC).", "Our DFT code, r²SCAN+rVV10 single point (20 atoms, 20 k-points): 6 s on 4 vCPUs (AMD EPYC).", "Our DFT code, r²SCAN+rVV10 relaxation, 5 runs (20 atoms): from 4 s (24 k-points, 2 steps) to 17 s (24 k-points, 9 steps) on 16 vCPUs (AMD EPYC), summing to 46 s.", "Our DFT code, r²SCAN+rVV10 single point with band energies, 3 runs (20 atoms, 24 k-points): from 8 s (bands at 41 k-points) to 9 s (bands at 75 k-points) on 16 vCPUs (AMD EPYC), summing to 25 s.", "Our DFT code, r²SCAN+rVV10+SOC single point with band energies (20 atoms, 20 k-points, bands at 14 k-points): 15 s on 16 vCPUs (AMD EPYC).", "Together these used 27 vCPU-minutes."]}}